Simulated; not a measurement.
{"material": "amorphous SiO₂/largely crystalline HfO₂ with an oxide layer of 75% Y and 25% Nb", "family": "dipole layers between amorphous silica and largely crystalline hafnia", "design": {"dopant": "Nb", "codopant": "Y", "share": 75}, "added_cations_1e14_per_cm2": {"Nb": 1.81, "Y": 5.44}, "method": "Learned potentials made this structure. NEP89 quenched the two films, and PET-MAD relaxed them, and then, with every mass set to 25 u, melted the middle of the stack at 5000 K, held it at 3200 K for 4.5 ps, cooled it to 1400 K in 9 ps and then to 100 K, and relaxed it. r²SCAN at 500 eV (PAW, Γ point, dipole correction) then relaxed it for up to 12 steps, towards 0.12 eV/Å. Atoms tagged 0 stayed where the potentials put them, and those tagged 2 moved as one body. The undoped stacks' and crystalline oxides' values were calculated beforehand in the DFT code, with the same PAW files. A threshold shift is the vacuum step of a blank, which is the same stack with a layer of HfO₂, less this stack's.", "check_against_measurements": "This method missed its check: for six elements, differences between mean shifts were 0.32 V off, where 0.25 was allowed and predicting no change gives 0.44. That supports a large change's direction, and not its size. The other quantities are unchecked. No measured shift was compared for Nb. Measured with Y alone, in other stacks: −0.14 V for 0.1 nm of its oxide, and −0.22 V for 0.7 nm (Zheng et al., IEEE Transactions on Electron Devices, 2022).", "limits": "There is no silicon channel, gate metal or fixed charge, and the layer was put at the interface by hand. The potentials have no explicit long-range electrostatics. PET-MAD's energies favour large dipoles more than r²SCAN's do, so it probably exaggerates differences between layers. The slab's free faces can set its gap. The melt's height is fixed by an assumed volume for each oxide, which the added thickness mostly repeats.", "note": "This is one small glass. Its step scatters from glass to glass by 0.6 to 1.2 V, depending on the layer, so only the mean of many is a prediction. A state's shares are as the DFT code divides it among the atoms, and another division would give other shares.", "zero_of_the_shifts": "The blank only adds HfO₂ to HfO₂, which should shift nothing, yet its vacuum step lies 0.26 ± 0.05 V from that of the stack with no layer, for an unknown cause. So the zero of these shifts is unsure by about that much, and those from the blank were mostly more negative than the measured ones.", "threshold_shift_of_all_cells_V": {"mean": -0.374, "standard_error": 0.071, "cells": 128, "mean_from_the_stack_with_no_layer": -0.109}, "r2SCAN": {"vacuum_step_hafnia_less_silica_eV": -1.013, "slab_gap_eV": 3.269, "highest_filled_state_shares": {"O": 0.95, "Si": 0.0, "Hf": 0.04, "Y": 0.0, "Nb": 0.0}, "lowest_empty_state_shares": {"O": 0.34, "Si": 0.0, "Hf": 0.06, "Y": 0.03, "Nb": 0.57}, "threshold_shift_V": 0.062, "largest_force_left_eV_per_angstrom": 0.139, "dopants": {"Nb": {"effective_coordination_number": 4.86, "oxygen_bond_angstrom": 1.913, "share_of_its_oxygens_on_Si": 0.2, "share_of_its_oxygens_on_Hf": 0.5}, "Y": {"effective_coordination_number": 5.65, "oxygen_bond_angstrom": 2.272, "share_of_its_oxygens_on_Si": 0.27, "share_of_its_oxygens_on_Hf": 0.62}}, "Si_O_Si_bridges": 43, "oxygens_on_one_Si": 10, "O_O_bonds": 0}, "structure_from_the_learned_potentials": {"cell_angstrom": [10.5, 10.5, 29.0], "elements": "O O O O Si O O Si O O O Si O O Si O O Si O O O O O O O O O O Si O Si O Si O O Si O Si O O O O Si O Si O O Si O O Si Si Si O O Si O O O O O Si Si O Si Si O Si Si Si O O O O O O O O O O Hf Hf Hf Hf Hf O Hf O O Hf Hf O O O O O O O O Hf O O O Hf Hf O Hf O O Hf Hf O Hf O O Hf O O O O O O Hf O O Hf Hf Hf O O Hf Hf Hf O Hf O O O O O O O O O Y O O Y Y Nb O O O O Y Nb Y O O O O O O O Y O", "tags": "0100001010110000100011001011011001110111011010101010100011111110001101102121212122212111221212222211221212211112222121111221121121112222111112211111111111111111111111", "positions_angstrom": [[1.927, 1.31, 7.552], [6.618, 9.528, 12.12], [3.949, 4.829, 5.781], [0.362, 1.265, 5.431], [1.901, 1.433, 5.919], [4.692, 8.739, 5.297], [6.007, 7.808, 13.814], [2.369, 4.428, 5.911], [10.285, 9.902, 14.298], [0.579, 6.617, 7.355], [8.038, 6.053, 12.165], [3.719, 7.63, 10.731], [9.398, 4.539, 7.132], [5.057, 4.369, 7.982], [8.849, 8.543, 5.977], [2.846, 0.21, 5.405], [0.935, 9.401, 12.059], [0.757, 1.27, 8.668], [10.086, 7.746, 5.255], [2.122, 8.178, 5.776], [9.074, 10.415, 11.926], [6.582, 4.821, 10.274], [7.41, 8.107, 5.344], [7.438, 3.297, 8.357], [5.222, 2.641, 9.762], [5.612, 6.641, 6.59], [4.786, 7.919, 9.51], [2.347, 8.268, 10.193], [5.364, 5.053, 6.551], [9.089, 4.107, 10.833], [2.403, 5.346, 12.294], [6.166, 9.104, 7.415], [8.04, 3.655, 6.88], [1.105, 4.351, 11.716], [0.353, 5.184, 9.444], [8.87, 8.038, 9.169], [9.86, 1.13, 7.864], [10.439, 0.011, 12.802], [3.037, 4.102, 13.162], [0.579, 2.579, 9.669], [2.357, 2.89, 5.357], [7.898, 9.134, 9.867], [5.78, 6.994, 15.17], [6.804, 4.389, 6.07], [0.168, 3.939, 10.443], [1.598, 4.3, 7.366], [4.674, 1.163, 11.77], [5.981, 8.136, 6.107], [7.117, 1.06, 10.62], [1.528, 5.65, 5.156], [5.496, 1.201, 10.422], [9.491, 1.085, 6.277], [6.08, 3.8, 9.102], [8.904, 10.156, 5.825], [3.611, 9.394, 7.603], [0.962, 7.053, 5.838], [0.61, 0.626, 17.993], [10.31, 8.261, 9.854], [8.407, 6.522, 9.578], [1.056, 0.041, 9.66], [3.382, 6.058, 11.166], [7.718, 10.148, 11.127], [5.363, 9.06, 12.994], [8.875, 8.168, 7.551], [4.966, 9.235, 8.494], [0.256, 5.11, 7.87], [4.192, 8.43, 12.062], [8.051, 5.373, 10.662], [3.306, 9.262, 6.003], [1.029, 9.129, 10.438], [5.078, 0.045, 9.385], [8.444, 2.309, 6.057], [2.539, 6.395, 23.782], [2.366, 0.162, 20.118], [2.535, 1.146, 23.785], [10.359, 8.833, 16.958], [6.037, 8.835, 23.84], [7.072, 7.7, 18.659], [4.284, 1.185, 21.83], [4.672, 3.869, 17.407], [9.537, 5.024, 22.31], [4.287, 2.439, 23.414], [0.788, 7.687, 23.412], [6.245, 2.558, 16.78], [7.786, 7.688, 23.412], [9.617, 7.6, 19.338], [7.704, 1.214, 19.702], [7.961, 5.281, 17.94], [7.786, 1.188, 21.83], [0.787, 2.437, 23.413], [0.722, 1.614, 19.802], [2.538, 8.836, 23.844], [1.79, 7.946, 18.992], [0.788, 3.909, 22.024], [0.783, 1.187, 21.828], [2.537, 3.587, 23.842], [9.536, 6.392, 23.782], [7.784, 6.438, 21.828], [7.255, 6.193, 15.353], [3.479, 5.126, 16.241], [6.035, 6.394, 23.782], [9.537, 3.583, 23.836], [3.321, 1.224, 17.54], [2.539, 10.274, 22.315], [0.218, 9.21, 18.871], [6.037, 1.146, 23.785], [6.037, 5.024, 22.311], [2.924, 1.511, 15.03], [8.209, 2.395, 16.771], [7.736, 6.17, 19.699], [0.749, 6.146, 19.55], [7.786, 9.161, 22.024], [6.037, 10.274, 22.315], [9.538, 8.832, 23.836], [6.038, 3.586, 23.839], [4.213, 0.862, 19.534], [4.285, 6.436, 21.825], [9.399, 4.265, 14.169], [5.214, 7.964, 16.359], [2.454, 5.153, 20.15], [1.177, 3.061, 18.349], [4.287, 3.909, 22.025], [4.286, 7.686, 23.412], [4.397, 9.532, 18.161], [6.168, 2.21, 18.926], [7.787, 2.439, 23.413], [3.235, 7.947, 17.543], [6.49, 9.302, 17.681], [4.287, 9.159, 22.026], [1.72, 6.447, 13.224], [4.033, 0.057, 15.893], [4.256, 4.464, 19.376], [9.538, 10.274, 22.313], [0.791, 9.16, 22.026], [2.537, 5.024, 22.312], [7.786, 3.91, 22.023], [2.015, 3.795, 15.887], [6.036, 10.454, 20.161], [5.767, 2.838, 14.909], [9.548, 5.136, 20.181], [9.812, 10.49, 20.214], [9.537, 1.142, 23.785], [0.786, 6.435, 21.828], [9.357, 2.447, 19.622], [4.336, 2.314, 13.485], [6.044, 5.101, 20.152], [3.818, 6.08, 18.06], [1.234, 8.062, 14.619], [8.903, 7.176, 16.964], [1.765, 2.083, 16.808], [5.879, 0.584, 16.612], [0.196, 5.683, 17.727], [0.508, 1.504, 12.764], [7.755, 8.931, 16.186], [9.503, 3.807, 17.888], [8.556, 5.83, 13.972], [0.887, 3.196, 13.917], [4.767, 10.141, 14.046], [9.751, 6.983, 14.716], [2.348, 6.771, 16.083], [3.505, 2.684, 19.726], [0.25, 1.892, 15.708], [2.582, 9.246, 16.044], [8.102, 10.453, 18.235], [9.247, 0.185, 16.231], [4.78, 5.764, 14.943]]}, "structure_after_r2SCAN": {"cell_angstrom": [10.5, 10.5, 29.0], "elements": "O O O O Si O O Si O O O Si O O Si O O Si O O O O O O O O O O Si O Si O Si O O Si O Si O O O O Si O Si O O Si O O Si Si Si O O Si O O O O O Si Si O Si Si O Si Si Si O O O O O O O O O O Hf Hf Hf Hf Hf O Hf O O Hf Hf O O O O O O O O Hf O O O Hf Hf O Hf O O Hf Hf O Hf O O Hf O O O O O O Hf O O Hf Hf Hf O O Hf Hf Hf O Hf O O O O O O O O O Y O O Y Y Nb O O O O Y Nb Y O O O O O O O Y O", "tags": "0100001010110000100011001011011001110111011010101010100011111110001101102121212122212111221212222211221212211112222121111221121121112222111112211111111111111111111111", "positions_angstrom": [[1.927, 1.31, 7.552], [6.672, 9.343, 12.168], [3.949, 4.829, 5.781], [0.362, 1.265, 5.431], [1.901, 1.433, 5.919], [4.692, 8.739, 5.297], [6.0, 7.495, 13.75], [2.369, 4.428, 5.911], [10.394, 9.67, 14.303], [0.579, 6.617, 7.355], [8.05, 6.049, 12.094], [3.712, 7.52, 10.639], [9.398, 4.539, 7.132], [5.057, 4.369, 7.982], [8.849, 8.543, 5.977], [2.846, 0.21, 5.405], [0.985, 9.333, 11.984], [0.757, 1.27, 8.668], [10.086, 7.746, 5.255], [2.122, 8.178, 5.776], [9.091, 10.319, 12.034], [6.543, 4.836, 10.249], [7.41, 8.107, 5.344], [7.438, 3.297, 8.357], [5.276, 2.592, 9.787], [5.612, 6.641, 6.59], [4.792, 7.865, 9.44], [2.379, 8.24, 10.109], [5.364, 5.053, 6.551], [9.034, 4.073, 10.735], [2.406, 5.214, 12.236], [6.166, 9.104, 7.415], [8.04, 3.655, 6.88], [1.0, 4.32, 11.72], [0.363, 5.183, 9.441], [8.883, 8.02, 9.162], [9.86, 1.13, 7.864], [10.513, -0.149, 12.834], [3.02, 3.904, 12.993], [0.572, 2.568, 9.665], [2.357, 2.89, 5.357], [7.94, 9.112, 9.898], [5.796, 6.706, 15.13], [6.804, 4.389, 6.07], [0.123, 3.928, 10.41], [1.598, 4.3, 7.366], [4.627, 1.051, 11.766], [5.981, 8.136, 6.107], [7.118, 0.979, 10.753], [1.528, 5.65, 5.156], [5.517, 1.155, 10.468], [9.491, 1.085, 6.277], [6.071, 3.778, 9.101], [8.904, 10.156, 5.825], [3.611, 9.394, 7.603], [0.962, 7.053, 5.838], [0.722, 0.288, 17.82], [10.34, 8.213, 9.808], [8.402, 6.497, 9.511], [1.059, 0.021, 9.628], [3.306, 5.956, 11.052], [7.743, 10.059, 11.208], [5.398, 8.795, 12.964], [8.875, 8.168, 7.551], [4.966, 9.235, 8.494], [0.256, 5.11, 7.87], [4.243, 8.237, 11.986], [8.026, 5.367, 10.606], [3.306, 9.262, 6.003], [1.06, 9.091, 10.375], [5.121, 0.021, 9.396], [8.444, 2.309, 6.057], [2.58, 5.905, 23.585], [2.326, -0.407, 19.893], [2.576, 0.656, 23.588], [10.466, 8.47, 16.888], [6.078, 8.346, 23.643], [7.15, 7.198, 18.564], [4.325, 0.696, 21.633], [4.535, 3.324, 17.425], [9.579, 4.534, 22.113], [4.329, 1.949, 23.217], [0.83, 7.198, 23.215], [6.095, 2.079, 16.805], [7.827, 7.198, 23.215], [9.774, 7.225, 19.201], [7.819, 0.905, 19.534], [8.021, 4.782, 17.759], [7.828, 0.698, 21.632], [0.829, 1.948, 23.216], [1.023, 1.325, 19.643], [2.579, 8.346, 23.647], [1.9, 7.443, 18.947], [0.83, 3.42, 21.827], [0.824, 0.697, 21.631], [2.579, 3.097, 23.645], [9.577, 5.902, 23.585], [7.826, 5.948, 21.63], [7.272, 5.961, 15.349], [3.571, 4.657, 16.167], [6.077, 5.905, 23.585], [9.579, 3.094, 23.638], [3.416, 0.844, 17.447], [2.581, 9.784, 22.118], [0.423, 8.857, 18.827], [6.078, 0.656, 23.588], [6.078, 4.534, 22.114], [2.728, 0.81, 15.011], [8.049, 1.896, 16.925], [7.712, 5.583, 19.519], [0.744, 5.718, 19.373], [7.828, 8.671, 21.827], [6.078, 9.785, 22.118], [9.579, 8.342, 23.638], [6.079, 3.096, 23.642], [4.254, 0.376, 19.401], [4.326, 5.946, 21.628], [9.219, 4.068, 14.051], [5.24, 7.688, 16.302], [2.452, 4.677, 19.985], [1.327, 2.754, 18.078], [4.328, 3.419, 21.828], [4.328, 7.196, 23.215], [4.423, 9.078, 18.186], [5.978, 1.792, 18.978], [7.829, 1.949, 23.216], [3.357, 7.414, 17.578], [6.548, 8.9, 17.777], [4.328, 8.669, 21.828], [1.802, 6.295, 13.24], [4.077, -0.451, 15.916], [4.191, 3.872, 19.338], [9.58, 9.784, 22.116], [0.832, 8.67, 21.829], [2.579, 4.534, 22.115], [7.828, 3.421, 21.826], [2.234, 3.282, 15.557], [6.141, 9.96, 19.934], [5.384, 2.392, 15.011], [9.566, 4.684, 20.001], [9.868, 10.048, 20.058], [9.579, 0.652, 23.588], [0.828, 5.945, 21.631], [9.537, 2.017, 19.427], [3.985, 1.948, 13.514], [6.043, 4.553, 19.981], [4.0, 5.577, 18.024], [1.241, 7.742, 14.785], [8.968, 6.821, 16.974], [1.769, 1.616, 16.597], [5.904, 0.11, 16.651], [0.203, 5.279, 17.531], [0.581, 1.357, 12.84], [7.807, 8.58, 16.207], [9.613, 3.318, 17.614], [8.486, 5.691, 13.899], [0.737, 3.141, 13.87], [4.768, 9.83, 14.024], [9.766, 6.697, 14.683], [2.422, 6.277, 16.115], [3.144, 2.093, 19.738], [0.062, 1.838, 15.728], [2.644, 8.757, 16.154], [8.175, 10.043, 18.203], [9.244, -0.21, 16.212], [4.854, 5.427, 14.931]]}, "run_times": ["melt and quench of 2 cells with the learned potential PET-MAD, 64 runs (166 atoms): 2,129 to 5,341 s each on 4 vCPUs (AMD EPYC, Intel Xeon).", "r²SCAN relaxation, 128 runs (166 atoms): 112 to 781 s each on 16 vCPUs (AMD EPYC, Intel Xeon).", "HSE06 single point, 4 runs (166 atoms): 390 to 720 s each on 16 vCPUs (AMD EPYC, Intel Xeon)."]}